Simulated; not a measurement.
{"formula": "Ni2Al3", "space_group": "P-3m1", "property": "surface energy and work function", "of": {"face": "(0 0 0 1)", "termination": "Al, with Ni at 1.00 Å beneath it as cut"}, "method": {"name": "r²SCAN on a slab", "program": "dft", "known_error": "In our r²SCAN tests, work functions were 0.2 eV too low on average and up to 0.7 (37 faces of 16 crystals), and five elements' mean surface energies within 21% of measurement; compounds' are untested."}, "notes": ["The slab has no spin, so any moment that Ni would take up at the face is left out.", "The surface stress is rough: in our test on one face of a metal, it went from 0.8 to 1.9 N/m with the mesh and the thickness.", "The cut breaks 21.6 Al–Al (2.73 Å) and 14.4 Ni–Al (2.44 Å) bonds per nm², for the two new faces together.", "The slab is bare and stoichiometric. A learned potential (PET-OMat) chose its cut and starting positions, from which r²SCAN relaxed it. A reconstruction may have been missed, and no other thickness was tried."], "values": {"surface_energy_J_per_m2": 1.86, "work_function_eV": 4.39, "tensile_surface_stress_averaged_over_directions_N_per_m": 2.4, "outer_atoms_move_out_from_slab_middle_A": {"Al": -0.05}}, "structure": {"cell": {"a": 4.007, "c": 4.861}, "sites": [["Ni", "2d", "1/3", "2/3", 0.1463], ["Al", "1a", 0, 0, 0], ["Al", "2d", "1/3", "2/3", 0.6483]], "relaxed_in": "r²SCAN", "starting_structure": "a calculated one from the Materials Project", "slab": {"atoms": 15, "thickness_A": 14.6, "surface_cell": {"a": 4.01, "b": 4.01, "gamma": 120.0}}}, "ground_state": {"method": "r²SCAN", "program": "dft", "energy_above_hull_meV_per_atom": 0, "magnetic_order": "none"}, "run_times": {"this_property": ["The learned potential PET-OMat, first guess at the structure, which DFT may not use (5 atoms): 8 s on 4 vCPUs (AMD EPYC).", "The learned potential PET-OMat, screening and relaxations of candidate slabs, 3 runs (at most 112 atoms): from 22 s (1 face) to 3.9 min (13 faces) on 16 vCPUs, summing to 5.0 min.", "r²SCAN relaxation in a fixed cell, 4 runs (cell with vacuum, 4 steps): from 21 s (15 atoms, 81 k-points) to 2.6 min (25 atoms, 72 k-points) on 16 vCPUs (AMD EPYC), summing to 7.8 min.", "r²SCAN single point, 4 runs: from 10 s (5 atoms, 14×14×14 k-mesh) to 1.9 min (5 atoms, 4,508 k-points) on 4 vCPUs (Intel Xeon), summing to 3.7 min.", "r²SCAN single point, 4 runs: from 73 s (10 atoms, 1,596 k-points) to 2.4 min (50 atoms, 84 k-points, cell with vacuum) on 16 vCPUs (AMD EPYC), summing to 6.8 min.", "Together these used 5.5 vCPU-hours.", "These runs were for 4 cuts of its faces together."]}}